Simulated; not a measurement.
{"formula": "La2Pd2SiAs", "space_group": "P-6m2", "property": "plasma frequency and Fermi velocity", "method": {"name": "r²SCAN", "program": "The DFT code and BoltzTraP2 26.3.1", "known_error": "In our tests on 28 metals, its plasma frequencies missed the measured ones by 13% in the median and were mostly too high, most of all in the magnets Fe and FeSn, at 1.7 and 2.6 times the measured."}, "notes": ["BoltzTraP2 interpolated the bands from 288 irreducible k-points. The sums over the Fermi surface are at 300 K, without spin–orbit coupling. The plasma frequency is Drude's, unscreened. All electrons are taken to have one mean free path λ, which isn't calculated. Correlations that make electrons heavier are left out."], "structure": {"cell": {"a": 4.327, "c": 8.349}, "sites": [["La", "2g", 0, 0, 0.2504], ["Pd", "1c", "1/3", "2/3", 0], ["Pd", "1f", "2/3", "1/3", 0.5], ["Si", "1d", "1/3", "2/3", 0.5], ["As", "1e", "2/3", "1/3", 0]], "relaxed_in": "r²SCAN", "starting_structure": "a calculated one from the Open Quantum Materials Database"}, "values": {"plasma_frequency_eV": 3.11, "rms_fermi_velocity_1e5_m_per_s": 4.62, "resistivity_times_mean_free_path_1e-16_ohm_m2": 26.7, "lowest_plasma_frequency_eV": 0.86, "highest_plasma_frequency_eV": 3.76, "resistivity_times_mean_free_path_along_best_axis_1e-16_ohm_m2": 18.8, "resistivity_times_mean_free_path_along_worst_axis_1e-16_ohm_m2": 166}, "ground_state": {"method": "r²SCAN", "program": "dft", "energy_above_hull_meV_per_atom": 68, "magnetic_order": "none"}, "notes_on_the_results": {"notes": ["The plasma frequency is 3.76 eV in the ab plane and 0.86 along c, with a root mean square of 3.11. On their own k-mesh, these sums have 0.39 states per eV and atom at the Fermi level.", "The resistivity times λ is 18.8 × 10⁻¹⁶ Ω m² in the ab plane and 166 along c, with a harmonic mean of 26.7."]}, "run_times": {"this_property": ["r²SCAN single point with band energies, 2 runs (6 atoms, 405 k-points): 14 s (bands at 64 k-points) and 24 s (bands at 135 k-points) on 4 vCPUs (AMD EPYC).", "r²SCAN single point with band energies, 3 runs (6 atoms, 405 k-points): from 10 s (bands at 288 k-points) to 13 s (bands at 320 k-points) on 16 vCPUs (AMD EPYC), summing to 36 s.", "BoltzTraP2, band interpolation and Boltzmann transport, 3 runs (6 atoms, 5 bands): from 7 s (64 irreducible k-points) to 9 s (135 irreducible k-points) on 4 vCPUs (Intel Xeon), summing to 24 s.", "Together these used 14 vCPU-minutes."]}}